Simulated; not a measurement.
{"formula": "PtCuAu6", "space_group": "P4/mmm", "property": "optical response and colour of a metal", "method": {"name": "r²SCAN", "program": "dft", "known_error": "In our tests on 21 metals, its reflectance near 633 nm missed the measured one by 4 percentage points in the median, but by 19 to 28 in copper, TiN and AuAl₂, and in an earlier test by 38 in VN."}, "notes": ["The spectrum is that of independent particles, without local fields or spin–orbit coupling. The free electrons' damping isn't calculated, but taken as 0.1 eV. The transitions between bands are smeared by 0.1 eV, and their lifetimes, which would smooth peaks and dips, are left out.", "A reflectance is a flat surface's at normal incidence, and the colour is that of its mirror reflection in daylight. They and ε are means over polarisations. The film is free-standing and has that mean ε, and the sunlight is AM1.5G. The sphere is far smaller than the wavelength, and a value for a range is a mean over photon energy.", "r²SCAN puts the filled d bands of Au too high, so any transitions from them begin too low, in a true metal by some tenths of an eV.", "The lowest plasmon is taken as the first energy at which ε₁ rises through zero with an ε₂ under 2, or under 5 if that zero is sharp. The strongest peak of energy loss can lie far higher. Over 8 eV ε₁ often grazes zero, so the plasmon can be many eV wide, and another zero could have counted. Its energy hasn't been tested against measurement."], "structure": {"cell": {"a": 5.718, "c": 4.05}, "sites": [["Pt", "1a", 0, 0, 0], ["Cu", "1c", 0.5, 0.5, 0], ["Au", "2f", 0, 0.5, 0], ["Au", "4k", 0.2545, 0.2545, 0.5]], "relaxed_in": "r²SCAN", "starting_structure": "a calculated one from the Alexandria database"}, "values": {"unscreened_plasma_energy_of_free_electrons_eV": 6.72, "least_unscreened_plasma_energy_over_polarisations_eV": 6.62, "polarisation_of_plasmon_and_onset": "none, as they are those of the mean ε", "lowest_plasmon_eV": 23.31, "interband_onset_eV": null, "reflectance_percent": {"450 nm": 52, "550 nm": 59, "633 nm": 64, "650 nm": 66}, "permittivity_at_633_nm": {"ε1": -8.7, "ε2": 11}, "interband_ε2": {"0.5 eV": 100, "0.75 eV": 34, "1 eV": 15, "1.25 eV": 13, "1.5 eV": 13, "2 eV": 11, "3 eV": 8.9, "5 eV": 5.3}, "plasmonic_quality_−ε1/ε2_at_633_nm": 0.75, "colour_CIELAB": {"L*": 81, "a*": 2, "b*": 7, "C*": 7}, "sunlight_absorbed_by_an_opaque_piece_percent": 28, "daylight_through_a_10_nm_film_percent": 35, "width_of_hyperbolic_range_eV": 0.0, "absorption_of_a_small_sphere_in_water_um2_per_um3": {"400 to 700 nm": 24, "700 to 1350 nm": 3.8}, "mean_interband_ε2_from_800_to_2500_nm": 27}, "ground_state": {"method": "r²SCAN", "program": "dft", "energy_above_hull_meV_per_atom": 49, "magnetic_order": "none"}, "notes_on_the_results": {"notes": ["The free electrons' plasma energy is 6.72 eV (6.8 across c and 6.6 along c). The mean ε₁ first rises through zero at 5.40 eV, but with an ε₂ of 4.8 that is too damped to count as a plasmon. With such a loss a zero counts only if its width is under a fifth of its energy, and this one's width is more than that energy. The lowest zero that is sharp, or has little loss, is the plasmon at 23.31 eV.", "The mean ε₂ of the transitions between bands is already over 1 at 0.3 eV, the lowest energy that is looked at, so no onset is given. A clear window, in which it stays under 1 just above the plasmon, is looked for only where the plasmon lies under 5 eV.", "At 633 nm, depending on the polarisation, it reflects 62% across c and 68% along c, a contrast of 6 points.", "The absorption of a small sphere of it in water has no strong, clear peak between 0.5 and 5 eV, but rises to 74 μm² per μm³ by 5 eV. The sphere's plasmon needs ε₁ near −3.5 and a small ε₂.", "From 5.22 eV to 5.62 eV, ε₁ is negative for one polarisation and positive for another. But to count as hyperbolic it has to be larger in size than ε₂ in both, and no such range is 0.05 eV wide. Within that stretch it comes nearest at 5.33 eV, where ε is −0.25 + 5.0i across c and 0.23 + 4.7i along c."]}, "run_times": {"this_property": ["r²SCAN single point with independent-particle optics (8 atoms, 432 k-points, 123 bands, k·p interpolation between the k-points): 75 s on 4 vCPUs (AMD EPYC)."]}}